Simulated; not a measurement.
{"formula": "La2O2(SO4)", "space_group": "C2/c", "property": "large polarons", "method": {"name": "r²SCAN, by Fröhlich's model and Feynman's solution of it, from the band masses, the Born charges and the vibrations at Γ", "program": "dft", "known_error": "In our tests on six simple semiconductors and halides, the electrons' coupling lay within 20% of the value that follows from measurements in five (listed by Devreese, arXiv:cond-mat/0004497) and was half of it in CuCl (whose measured phonon we took from memory), and holes, edges of d or f bands and compounds of Pb, Bi or Po weren't tested."}, "notes": ["Masses are in electron masses, at the polar phonons' energy from each band edge, and α is the Fröhlich coupling. The model leaves out short-range forces, which can trap a carrier whatever its α.", "Here k is in the reciprocal vectors of the cell that is given.", "The remaining notes are on the crystal's structure and ground state.", "The gap in r²SCAN is typically 20 to 30% too narrow, by our tests."], "values": {"electron_frohlich_coupling": 4.5, "electron_polaron_binding_meV": 266, "electron_polaron_mass_m_e": 5.8, "hole_frohlich_coupling": 7.55, "hole_polaron_binding_meV": null, "hole_polaron_mass_m_e": null, "mean_longitudinal_polar_phonon_meV": 55}, "structure": {"cell": {"a": 14.409, "b": 4.288, "c": 8.389, "beta": 107.05}, "sites": [["La", "8f", 0.1673, 0.0057, 0.0836], ["S", "4e", 0, 0.442, 0.25], ["O", "8f", 0.001, 0.2387, 0.3941], ["O", "8f", 0.0888, 0.3657, 0.7931], ["O", "8f", 0.2473, 0.4869, 0.6236]], "relaxed_in": "r²SCAN", "starting_structure": "a calculated one from the Materials Project"}, "ground_state": {"method": "r²SCAN", "program": "dft", "energy_above_hull_meV_per_atom": 0, "magnetic_order": "none"}, "notes_on_the_results": {"notes": ["ε∞ is 3.58 and ε₀ is 14.6, and 1/ε∞ − 1/ε₀, as a mean over directions, is 0.210. The longitudinal polar modes that screen most lie between 20 and 140 meV. One mean stands for them only roughly.", "Electrons, at Γ: the conductivity mass is 1.8, and α uses ⟨√m⟩² = 1.7. Summed over the polar modes, α is 4.50, and with a mean phonon of 55 meV the length √(ħ/2mω) is 6.3 Å. The polaron is bound by 266 meV, and its mass is 5.8.", "Holes, at a point near k = (0.55, 0.3, −0.4): the conductivity mass is 3.2, and α uses ⟨√m⟩² = 4.9. Summed over the polar modes, α is 7.55, and with a mean phonon of 55 meV the length √(ħ/2mω) is 3.8 Å. The polaron is bound by 494 meV, and its mass is 140. With the band's anisotropy, the coupling adds to the polaron's mass, to first order, as α = 10.37 would in a round band. By direction and band, the masses run from about 1.7 to 33 or more, so one mass stands for them only roughly. The polaron's binding and mass count as no value, since so strongly coupled a carrier may well trap itself and hop, which a large polaron's model doesn't describe.", "Each band within 0.12 eV of an edge is calculated out to 0.4 Å⁻¹ from it, and interpolated smoothly between the calculated directions. The conductivity mass is from the carriers' mean squared speed in those bands, by Boltzmann's weights. Their kT is set to two fifths of the phonons' energy, so that a parabolic band's current would be carried at that energy.", "For the coupling and the range of masses, a band is taken as a parabola in each direction, which understates α and the polaron's mass where it flattens further out. Where it doesn't reach the phonons' energy, the parabola is fitted where it comes nearest to that, and is rough. In the coupling, a split-off band counts by its Boltzmann factor at 300 K, or is left out if it's over 0.04 eV away and flat in some direction. A polaron's mass is the conductivity mass times the factor that Feynman's whole solution gives for the ellipsoid that best fits its band."]}, "run_times": {"this_property": ["r²SCAN DFPT Γ-point phonons, permittivity and Born charges with their ground state (18 atoms, 36 k-points, 36-point k-mesh for the density and further k-points of its own for the field's response): 34 s on 16 vCPUs (AMD EPYC).", "r²SCAN single point with band energies, 2 runs (18 atoms, 36 k-points): 9 s (bands at 105 k-points) and 21 s (bands at 393 k-points) on 16 vCPUs (AMD EPYC).", "r²SCAN single point with band energies, 2 runs (18 atoms, 36 k-points): 9 s (bands at 1 k-point) and 10 s (bands at 9 k-points) on 4 vCPUs (AMD EPYC).", "Together these used 18 vCPU-minutes."]}}